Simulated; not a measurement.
{"formula": "Na3Li3MnI8", "space_group": "R-3m", "property": "relaxed structure and formation energy", "method": {"name": "r²SCAN+U+rVV10 (U = 1.7 eV on Mn)", "program": "our DFT code", "known_error": "On oxides and halides with a U in our tests, it missed measured formation enthalpies by 0.03 eV per atom and volumes by 2% on average. Its competing phases and elements may have used any of our builds. Put on one zero, their energies agreed within 0.13 meV per atom in nine of ten, but about one magnetic run in fifty ended in another state."}, "notes": ["A learned potential took the relaxation's first steps, and DFT finished it. No distortion of lower symmetry was looked for, except any that an order of spins or orbitals brings, so the crystal may be unstable against one.", "The values with spin–orbit coupling rest on a further run, with no atom moved and the spins started along c. All the others leave it out. In our tests on six compounds, our DFT code and VASP differed by 0.01 eV per atom on average in the coupling's effect on the formation energy.", "The hull is built from a list of measured and predicted phases of these elements, in the same method. Most of those were relaxed by a learned potential and then loosely by DFT, which in a few left the potential's cell as it was.", "The energies of the metals with a U, and of O₂, F₂ and Cl₂, each have a shift that is fitted to measured formation enthalpies.", "A label such as I1 counts that element's sites, in the structure's order.", "The formation energy is relative to bcc Na, bcc Li, Mn's fitted energy and solid I₂.", "Our list of phases has no other structure of this formula, so none was compared.", "Its gap is called direct or indirect in the zone of the magnetic cell, which is twice as large as the crystal's primitive cell and folds its bands.", "In our tests on five chlorides and bromides, the gap in r²SCAN with a U was up to 1.5 eV too narrow.", "r²SCAN+U+rVV10 can choose the wrong magnetic order, or give one to a crystal that really has none."], "structure": {"cell": {"a": 8.604, "c": 21.715}, "sites": [["Na", "9d", 0.5, 0, 0.5], ["Li", "9e", 0.5, 0, 0], ["Mn", "3a", 0, 0, 0], ["I", "6c", 0, 0, 0.2558], ["I", "18h", 0.164, 0.836, 0.0761]], "relaxed_in": "r²SCAN+U+rVV10 (U = 1.7 eV on Mn)", "before_relaxation": {"source": "a calculated one from the Alexandria database", "space_group": "R-3m", "cell": {"a": 8.72, "c": 22.18}, "sites": [["Na", "9d", 0.5, 0, 0.5], ["Li", "9e", 0.5, 0, 0], ["Mn", "3a", 0, 0, 0], ["I", "6c", 0, 0, 0.2568], ["I", "18h", 0.1616, 0.8384, 0.074]]}}, "values": {"formation_energy_eV_per_atom": -1.295, "energy_above_hull_meV_per_atom": 9, "band_gap_eV": 3.62, "gap_is_direct": true, "least_direct_gap_eV": 3.62, "density_g_per_cm3": 4.15, "volume_Å3_per_atom": 30.94, "magnetic_order": "antiferromagnetic", "kind_of_order_is_decided_in_this_method": true, "net_moment_μB_per_formula_unit": 0.0, "formation_energy_with_spin_orbit_eV_per_atom": -1.28, "band_gap_with_spin_orbit_eV": 3.54, "dimensions_of_bonding": 3, "is_polar": false, "nearest_neighbours_Å": {"Mn–I": 2.95, "Li–I": 3.0, "Na–I": 3.15}, "neighbours": {"Na": "6 I at 3.15 Å [NaI₆ octahedron, angles 84 to 96°]", "Li": "6 I at 3.00 Å [LiI₆ octahedron, angles 86 to 94°]", "Mn": "6 I at 2.95 Å [MnI₆ octahedron]", "I1": "3 Li at 3.00 Å and 3 Na at 3.15 Å", "I2": "1 Mn at 2.95 Å, 2 Li at 3.00 Å and 2 Na at 3.15 Å"}, "lowest_mixture_of_other_formulas": [{"formula": "LiI", "space_group": "Fm-3m", "share_of_atoms": 0.4, "formation_energy_eV_per_atom": -1.365, "structure_is_from": "the Materials Project"}, {"formula": "NaI", "space_group": "Fm-3m", "share_of_atoms": 0.4, "formation_energy_eV_per_atom": -1.472, "structure_is_from": "the Materials Project"}, {"formula": "MnI2", "space_group": "P-3m1", "share_of_atoms": 0.2, "formation_energy_eV_per_atom": -0.848, "structure_is_from": "the Materials Project"}], "energy_above_that_mixture_meV_per_atom": 9}, "notes_on_the_results": {"notes": ["Through its 6 I, Na shares edges with 4 Na, 4 Li and 2 Mn, and corners with 6 Li. Through its 6 I, Li shares edges with 4 Na, 4 Li and 2 Mn, and corners with 6 Na. Through its 6 I, Mn shares edges with 6 Na and 6 Li.", "The spins lie 8.6 Å or more apart and hardly couple, so they would be paramagnetic at all but the lowest temperatures.", "Occupations of the d shells' natural orbitals, out of 1 for each spin, with U = 1.7 eV on Mn: Mn, majority 1.00 × 5 and minority 0.11, 0.10, 0.02 × 3."]}, "run_times": {"relaxation_and_ground_state": ["The learned potential PET-OMat, first guess at the structure, which DFT may not use (15 atoms): 7 s on 4 vCPUs (Intel Xeon).", "Our DFT code, r²SCAN+U+rVV10 single point, 3 runs (15 atoms, spin-polarised): from 14 s (3×3×3 k-mesh, light settings) to 26 s (32 k-points, light settings) on 4 vCPUs (Intel Xeon), summing to 66 s.", "Our DFT code, r²SCAN+U+rVV10 single point, 5 runs (spin-polarised): from 15 s (30 atoms, 16 k-points, light settings) to 56 s (30 atoms, 54 k-points) on 16 vCPUs (Intel Xeon), summing to 2.1 min.", "Our DFT code, r²SCAN+U+rVV10 relaxation (15 atoms, 3×3×3 k-mesh, spin-polarised, 5 steps): 26 s on 16 vCPUs (Intel Xeon).", "Our DFT code, r²SCAN+U+rVV10 single point with band energies, 3 runs (30 atoms, spin-polarised): from 52 s (8 k-points, bands at 10 k-points) to 2.1 min (54 k-points, bands at 50 k-points) on 16 vCPUs (Intel Xeon), summing to 4.1 min.", "Our DFT code, r²SCAN+U+rVV10+SOC single point with band energies (30 atoms, 8 k-points, bands at 10 k-points): 2.3 min on 16 vCPUs (Intel Xeon).", "Together these used 2.5 vCPU-hours."]}}